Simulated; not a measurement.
{"formula": "Li3AgNp2S6", "space_group": "C2/m", "property": "Mössbauer parameters", "of": {"nucleus": "237Np"}, "method": {"name": "r²SCAN", "program": "dft", "known_error": "In our tests its isomer shifts missed 6 measured ones by 6 mm/s on average, of a range of 92."}, "notes": ["The parameters are for atoms at rest. They are calculated with harder PAW data than usual. Velocities are for the γ ray of 59.54 keV. The coupling is eQVzz, for the ground level's tabulated quadrupole moment Q of +3886 mb (Stone, IAEA, INDC(NDS)-0833, 2021).", "The isomer shift is against NpAl₂, from the density at the nucleus by a straight line that is fitted to the measured shifts of 6 sites. So few sites, of which only one is in a metal, make the known error itself unsure. The one of Np(VI) was missed by 16 mm/s when it was left out of the fit. We haven't compared this nucleus's calculated couplings with measured ones.", "Spin–orbit coupling is left out, which can move the gradients at and beside Np. In our tests it moved some heavy elements' by next to nothing, and Bi's in Bi₂Se₃ by over half.", "The gradients are those of the magnetic state, whose order, uneven filling of the orbitals or slight distortion can give a site a gradient or an asymmetry that the structure's symmetry forbids.", "The remaining notes are on the crystal's structure and ground state.", "A partly filled 5f shell has several states in r²SCAN, and a calculation can end in one that is up to 0.1 eV per atom above the lowest, with another gap and another ranking of the magnetic orders.", "The ground state's moments on neptunium are the spins alone, without the orbital moments that spin–orbit coupling brings. The real moments on neptunium, and their order, may be quite different, or they may vanish.", "r²SCAN puts the filled 5f levels of neptunium too high and the empty ones too low, so the real gap may be much wider than r²SCAN's.", "r²SCAN can choose the wrong magnetic order, or give one to a crystal that really has none."], "values": {"sites": {"Np": {"isomer_shift_mm_per_s": -2, "quadrupole_coupling_mm_per_s": null}}}, "structure": {"cell": {"a": 16.467, "b": 3.951, "c": 7.65, "beta": 104.39}, "sites": [["Li", "2a", 0, 0, 0], ["Li", "4i", 0.3395, 0, 0.6713], ["Ag", "2c", 0, 0, 0.5], ["Np", "4i", 0.3437, 0, 0.1901], ["S", "4i", 0.1693, 0, 0.0697], ["S", "4i", 0.1723, 0, 0.5817], ["S", "4i", 0.4969, 0, 0.7571]], "relaxed_in": "r²SCAN", "starting_structure": "a calculated one from the Alexandria database"}, "ground_state": {"method": "r²SCAN", "program": "dft", "energy_above_hull_meV_per_atom": 26, "magnetic_order": "antiferromagnetic"}, "notes_on_the_results": {"notes": ["At Np the calculation gives a quadrupole coupling eQVzz of +21.08 mm/s, from Vzz = +10.8 at 64° to its shortest bond (to S) and η = 0.29, with Vzz in 10²¹ V/m².", "No quadrupole coupling is given as a value, since the f shell may be partly filled, and this calculation can't be relied on for which of its orbitals are filled.", "No hyperfine field is given, since at Np it usually comes mostly from the 5f electrons' orbital moment, which needs spin–orbit coupling."]}, "run_times": {"this_property": ["r²SCAN single point with electric field gradients (24 atoms, 144 k-points, spin-polarised, 800 eV cutoff): 3.6 min on 32 vCPUs (Intel Xeon)."]}}